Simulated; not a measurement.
{"formula": "V2MnCoIr2Ga2", "space_group": "P-4m2", "property": "magnetocrystalline anisotropy and orbital moments", "method": {"name": "r²SCAN with spin–orbit coupling, in the projected form, by second variation, summed by tetrahedra", "program": "dft", "known_error": "On 20 ferromagnetic metals in our tests, given their measured structures and orders, it had the measured easy direction for 16 and the anisotropy constant within a factor of two for 10, but another order can reverse its sign. r²SCAN has no unique form for spins that can tilt. On 60 random magnets with small cells, in the DFT code but with smearing, older PAW data and coarser k-meshes, the spin–orbit part in its multicollinear form, which we trust less, differed from the projected form's by a median of 21%, and had the other sign for 6. In the projected form, second variation came within 10% of self-consistent runs for 56 of the 58 of those that had both."}, "notes": ["In the calculated order, spins are opposed in all of the Mn–V pairs at 2.58 Å and in none of the Co–V pairs at 2.60 Å. The real crystal's pattern can be another.", "With so heavy an element, second variation can be a third off a self-consistent result.", "The anisotropy is for 0 K, and includes the dipolar energy. We haven't tested the orbital moments against measurements.", "An element's sites are numbered as they come in the structure.", "The remaining notes are on the crystal's structure and ground state.", "r²SCAN puts the magnetic metals Cr, Fe and Co too low in energy beside many of their compounds, so one that has been made can seem unstable, most of all where that element is among its competing phases.", "r²SCAN can give a metal moments that are too large, or that the real one lacks, and can choose the wrong order."], "structure": {"cell": {"a": 4.208, "c": 6.021}, "sites": [["V", "2g", 0, 0.5, 0.2472], ["Mn", "1a", 0, 0, 0], ["Co", "1c", 0.5, 0.5, 0.5], ["Ir", "1b", 0.5, 0.5, 0], ["Ir", "1d", 0, 0, 0.5], ["Ga", "2g", 0, 0.5, 0.7403]], "relaxed_in": "r²SCAN", "starting_structure": "a calculated one from the Open Quantum Materials Database"}, "values": {"anisotropy_constant_MJ_per_m3": -3.15, "anisotropy_energy_meV_per_magnetic_atom": -0.52, "easy_plane_at_right_angles_to": "c", "direction_is_clear_of_the_k_point_error": true, "orbital_moments_μB": {"spins along c": {"V": 0.003, "Mn": 0.029, "Co": 0.027, "Ir1": 0.054, "Ir2": -0.025}, "spins along a": {"V": 0.013, "Mn": 0.015, "Co": 0.03, "Ir1": 0.047, "Ir2": -0.043}}}, "ground_state": {"method": "r²SCAN", "program": "dft", "energy_above_hull_meV_per_atom": 24, "magnetic_order": "ferrimagnetic"}, "notes_on_the_results": {"notes": ["Spin–orbit coupling is added to the collinear state by second variation. In r²SCAN the spin moments within atomic spheres are V 0.89, Mn −3.22, Co 1.63, Ir1 −0.19 μB. The magnetic atoms are taken to be those of V, Mn and Co.", "The spins lie in the plane at right angles to c. Along c they cost 0.52 meV per magnetic atom more, so K = −3.15 MJ/m³, to within about 0.15 from the k-points and how they are summed.", "In meV per magnetic atom, the energy along a less that along c is made of −0.50 from spin–orbit coupling in second variation with smearing, −0.02 from removing the smearing and −0.01 from the dipolar fields between the atoms (without a sample's shape). Half the change in each element's spin–orbit energy is V +0.00, Mn −0.01, Co +0.01, Ir −0.50, Ga +0.00. That splits what two elements cause together equally between them, and would add up to the first part if second order were exact.", "Orbital moments are means over a site's atoms, projected on orthogonalised (Löwdin) atomic orbitals, in second variation, and positive where parallel to the atom's spin.", "The dipolar part is summed over the spin density of the run without spin–orbit coupling. It leaves out each atom's field on itself, taking an atom to be all the points that lie nearest to it.", "In its projected form, r²SCAN sees the spin density only along the direction that is being tested, so a tilt of the spins away from that direction has no exchange field.", "The finest k-mesh has 11,664 points. The directions' energies are summed on it by tetrahedra, which have no smearing but converge more slowly with the k-mesh. The density, the spin and orbital moments and the elements' shares have a Gaussian smearing of 0.1 eV. The PAW data and the cutoff, of 627 eV, are the defaults of the DFT code."]}, "run_times": {"this_property": ["r²SCAN single point (8 atoms, 432 k-points, spin-polarised): 40 s on 4 vCPUs (Intel Xeon).", "NumPy and SciPy, dipolar sum over the spin density: 4 s on 4 vCPUs (Intel Xeon).", "r²SCAN single point with force-theorem magnetic anisotropy, continued from the converged state, 2 runs (8 atoms, 432 k-points, spin-polarised): 5.5 min (3,456-point k-mesh for the non-self-consistent bands) and 13 min (11,664-point k-mesh for the non-self-consistent bands) on 4 vCPUs (Intel Xeon).", "Together these used 77 vCPU-minutes."]}}